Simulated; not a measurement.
{"formula": "KAgHfTe2Se", "space_group": "P2_1/m", "property": "point defect", "of": {"defect": "Ag vacancy"}, "method": {"name": "DD-RSH-CAM supercell at one k-point, with the atoms held where r²SCAN+rVV10 left them after a search in PBEsol, and corrected for its size", "program": "VASP 6.6.1, with our DFT code for the band gap and the permittivities, our DFT code for the step to the valence-band top, and pydefect 0.10.1 for the correction", "known_error": "This sort of defect wasn't checked systematically, but donors' levels deeper than 0.1 eV were 0.4 eV from measured ones on average, and anion vacancies' 0.2 eV. Any check of this hybrid's levels against measurement, here or in the notes, used r²SCAN's step from the supercell's highest filled level to the valence-band top. None was repeated with the hybrid's own step, which is used here. That step is calculated in our DFT code, and is taken to be the same in VASP."}, "notes": ["Charges from +1 to −1 were calculated, in a supercell of 48 atoms whose images lie 10.9 Å apart. There, at one mean-value k-point, away from Γ, VASP relaxed eight defect structures with PBEsol, and then, with r²SCAN+rVV10, the best at each charge that the defect held. A relaxation stops, often at its first step in the second functional, once it is predicted to gain under 4 meV more in the first or 8 meV in the second, and that gain is counted. One that runs out of steps may have up to 50 meV left. The size correction (after Kumagai and Oba) uses a static permittivity of 9 to 25 by axis, from our DFT code's perturbation theory with r²SCAN. That functional gives this crystal a direct gap of only 0.35 eV, so the permittivity is a rough one, from a coarse k-mesh that avoids the points of high symmetry.", "The remaining notes are on the crystal's structure and ground state.", "r²SCAN+rVV10 puts Cu's and Ag's filled d levels too high, so such a compound's gap is typically 0.6 to 1.1 eV too narrow, and can close."], "caution": "Some of these results are doubtful; see the notes after them.", "structure": {"cell": {"a": 8.557, "b": 4.096, "c": 10.297, "beta": 109.94}, "sites": [["K", "2e", 0.2404, 0.25, 0.2254], ["Ag", "2e", 0.4261, 0.25, 0.8989], ["Hf", "2e", 0.8219, 0.25, 0.3454], ["Te", "2e", 0.4067, 0.25, 0.6268], ["Te", "2e", 0.7803, 0.25, 0.0597], ["Se", "2e", 0.9594, 0.25, 0.627]], "relaxed_in": "r²SCAN+rVV10", "starting_structure": "a calculated one from the Open Quantum Materials Database"}, "values": {"host_band_gap_eV": 0.79, "stable_charges": [1, 0, -1], "transition_levels": [{"charges": "+1/0", "above_valence_band_eV": 0.01, "below_conduction_band_eV": 0.78}, {"charges": "0/-1", "above_valence_band_eV": 0.04, "below_conduction_band_eV": 0.75}]}, "ground_state": {"method": "r²SCAN+rVV10", "program": "our DFT code", "energy_above_hull_meV_per_atom": 0, "magnetic_order": "none"}, "notes_on_the_results": {"notes": ["Those differ slightly, which adds to the error of any difference between the runs, and can by itself fail a check.", "VASP then ran DD-RSH-CAM on three of the defect's structures and on the perfect cell, with the atoms held. Those are the states that were stable in r²SCAN or might become so, and the hybrid hasn't tested any other charge. The valence-band top is the perfect cell's highest level, moved by DD-RSH-CAM's own step from its k-point to the true top, and the gap of 0.8 eV is DD-RSH-CAM's by our DFT code. These values leave out spin–orbit coupling, which narrows the ground state's gap by 0.04 eV. The step from the perfect cell's highest filled level to the valence-band top is 0.56 eV, by two DD-RSH-CAM runs in our DFT code on r²SCAN+rVV10's structures: the perfect supercell at its one k-point, and the crystal's own cell on a k-mesh. Having only one k-point shifts that level, usually downwards through the exact exchange, and counting the step from it cancels that error. DD-RSH-CAM's share of exact exchange falls from 100% at short range to 12% at long range, which is the inverse of the crystal's electronic permittivity, and is half way between at 0.4 Å. Where a band edge is made of d levels whose shell isn't full, DD-RSH-CAM's gap can be far too wide: by 1 to 3 eV in the monoxides from MnO to NiO (Liu et al., 2020, J. Phys.: Condens. Matter 32, 015502). In our tests it is 0.7 eV too wide in TiO₂, whose shell is empty, and in LiCoO₂, whose cobalt has no moment, it is 6.5 eV where HSE06 gives 4.2.", "As the Fermi level rises through the gap, the defect's charge goes from +1 to 0, then −1. (+1/0) lies 0.01 eV above the valence-band top and 0.78 eV below the conduction-band bottom. (0/−1) lies 0.04 eV above the valence-band top and 0.75 eV below the conduction-band bottom.", "Counting from the valence-band top, the study from r²SCAN+rVV10's energies, in HSE06's gap of 0.6 eV, has (0/−1) shallow, about 0.028 eV from the valence-band top by a hydrogen-like model.", "At a charge of −1, its 4 nearest Te (at first 2.75 to 2.92 Å away) move about 0.1 Å inwards, and its 2 nearest Ag (at first 2.89 Å away) move about 0.05 Å inwards. At a charge of 0, with one unpaired electron and 63% of the atoms' spin on two Te, its 4 nearest Te (at first 2.75 to 2.92 Å away) move by up to 0.3 Å inwards, and its 2 nearest Ag (at first 2.89 Å away) move about 0.1 Å inwards. At a charge of +1, its 4 nearest Te (at first 2.75 to 2.92 Å away) move by up to 0.5 Å inwards, and its 2 nearest Ag (at first 2.89 Å away) move about 0.1 Å inwards, and two Te have formed a bond of 2.99 Å.", "The charge 0 is stable by only 0.01 eV, which is within this method's error, so it may not be stable at all. The level (+1/0) lies so near the valence-band top that the charge +1 may not be stable."]}, "run_times": {"this_property": ["Our DFT code, r²SCAN DFPT permittivity and Born charges with their ground state (12 atoms, 120 k-points, further k-points of its own for the field's response): 3.3 min on 16 vCPUs (Intel Xeon).", "Our DFT code, RPA@r²SCAN dielectric matrix at one q-point with its ground state (12 atoms, 2 k-points, 1,415 empty bands, 150 eV screening cutoff): 65 s on 16 vCPUs (Intel Xeon).", "Our DFT code, DD-RSH-CAM single point, 2 runs (12 atoms, 48 k-points): 3.8 to 6.0 min each on 16 vCPUs (Intel Xeon).", "Our DFT code, DD-RSH-CAM's screened stand-in single point with band energies, 2 runs (12 atoms, 48 k-points): 5.5 min (bands at 5 k-points) and 7.5 min (bands at 3 k-points) on 16 vCPUs (Intel Xeon).", "Our DFT code, r²SCAN single point, 2 runs (12 atoms): 18 s (32 k-points) and 43 s (120 k-points) on 4 vCPUs (Intel Xeon).", "Our DFT code, r²SCAN single point with band energies, 2 runs (12 atoms, 72 k-points): 15 s (bands at 120 k-points) and 21 s (bands at 37 k-points) on 16 vCPUs.", "Our DFT code, r²SCAN single point with band energies (12 atoms, 70 k-points, bands at 4 k-points): 27 s on 4 vCPUs (Intel Xeon).", "Our DFT code, HSE06 single point with band energies, 2 runs (12 atoms, 48 k-points): 6.0 min (bands at 3 k-points) and 6.5 min (bands at 5 k-points) on 16 vCPUs (Intel Xeon).", "Our DFT code, HSE06 single point (12 atoms, 48 k-points): 2.9 min on 16 vCPUs (Intel Xeon).", "Our DFT code, r²SCAN DFPT permittivity and Born charges with their ground state (12 atoms, 30 k-points): 5.8 min on 16 vCPUs (Intel Xeon).", "Our DFT code, r²SCAN DFPT Γ-point phonons with their ground state (12 atoms, 30 k-points): 23 min on 16 vCPUs (Intel Xeon).", "pydefect, finite-size charge corrections, 10 runs: 2 to 3 s each on 4 vCPUs, summing to 22 s.", "Our DFT code, DD-RSH-CAM single point of the perfect supercell for the step to the valence-band top (48 atoms, 1 k-point): 44 s on 16 vCPUs (Intel Xeon).", "Our DFT code, DD-RSH-CAM single point with band edges for the step to the valence-band top (12 atoms, 54 k-points): 49 s on 16 vCPUs (Intel Xeon).", "Its runs, timed or not, include those on the perfect crystal, and the semilocal search for the defect's structures."]}}